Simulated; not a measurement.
{"formula": "Ca2BiHfO6", "space_group": "R3", "property": "magnetic ground state among collinear orders", "method": {"name": "r²SCAN", "program": "dft", "known_error": "On insulators without a U in our tests, it told rightly whether a magnet has a net moment or is an antiferromagnet in 124 of 135, missed measured ordered moments by 0.4 μB on average, and gave an order to 9 of 22 that really have none. Its competing phases and elements may have used one too. Put on one zero, their energies agreed within 0.13 meV per atom in nine of ten, but about one magnetic run in fifty ended in another state."}, "notes": ["The moments are spins alone, and a site's is that within a sphere whose radius is about 0.4 of its atom's shortest bond.", "A label such as O1 counts that element's sites, in the structure's order.", "The values leave out spin–orbit coupling."], "caution": "Some of these results are doubtful; see the notes after them.", "structure": {"cell": {"a": 5.738, "c": 14.712}, "sites": [["Ca", "3a", 0, 0, 0], ["Ca", "3a", 0, 0, 0.4976], ["Bi", "3a", 0, 0, 0.2207], ["Hf", "3a", 0, 0, 0.7184], ["O", "9b", 0.0599, 0.7201, 0.7837], ["O", "9b", 0.0696, 0.3705, 0.2885]], "relaxed_in": "r²SCAN", "starting_structure": "a calculated one from the Alexandria database"}, "values": {"magnetic_order": "antiferromagnetic", "kind_of_order_is_decided_in_this_method": true, "net_moment_μB_per_formula_unit": 0.0, "site_moments_μB": {"Bi": [0.11, -0.11], "O1": [0.07, -0.07], "O2": [0.13, -0.13]}, "list_of_orders": [{"order": "the ground state's order (spins opposed in 2/3 of the O2–O2 pairs at 2.80 Å and 1/3 at 4.94 Å)", "energy_meV_per_magnetic_atom": -3.4}, {"order": "spins opposed in none of the O2–O2 pairs at 2.80 Å and all at 4.94 Å", "energy_meV_per_magnetic_atom": -3.4}, {"order": "parallel spins", "energy_meV_per_magnetic_atom": 0}, {"order": "no moments", "energy_meV_per_magnetic_atom": 4.8}]}, "ground_state": {"method": "r²SCAN", "program": "dft", "energy_above_hull_meV_per_atom": 74}, "notes_on_the_results": {"notes": ["By their coarse meshes of k-points, the list's energies can be several meV off.", "Spins are parallel out to 2.32 Å, and opposed in 2/3 of the O2–O2 pairs at 2.80 Å and in 1/3 of the O1–O2 pairs at 2.88 Å.", "This is the lowest state found from seven collinear starts. The list's distances and energies, per Bi or O atom, are from rougher runs with fewer k-points, on the structure relaxed from parallel spins. With the full k-points, and relaxed only where that promised a gain, this state lies 3.3 meV per Bi or O atom below parallel spins. Relaxing this order promised next to no gain, so its structure is the one to which the parallel start relaxed. In the list, the states at 0 and +4.8 are metals.", "In r²SCAN, a gap as narrow as this crystal's is often half the real one, or less.", "By the formula's charges, its Bi has a partly filled s shell, so in the real crystal those ions may split into two valences, and have no moments. In our tests the lowest forms of BaBiO₃, SrBiO₃ and BiO₂ had two Bi sites and no moments."]}}